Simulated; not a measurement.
{"material": "amorphous Al₀.₈Ta₀.₂O₁.₇ on Si", "family": "amorphous insulators on silicon, germanium and other cubic channels", "design": {"channel": "Si", "host": "Al", "guest": "Ta", "share": 0.2, "nitrogen": 0}, "what": "one periodic stack of amorphous Al₀.₈Ta₀.₂O₁.₇ and Si(001), with two interfaces", "formula": "Al40Ta10O101Si88", "method": "A stack is periodic, with two abrupt interfaces on Si(001), and has no native oxide, interlayer, hydrogen or fixed charge. The insulator has just enough extra anions to take the electrons of the faces' cut bonds. The insulator was melted and quenched between the faces by the learned potential PET-MAD, with every mass set to 25 u, under restraints that keep the channel whole, its back bonds free of anions, the anions apart and the film unpolarised. Then r²SCAN relaxed it for up to about eight steps at one k-point, with the channel's inner planes held, and lined up the two sides by the potentials at their atoms. The insulator's edges are medians over 6 cells of the glass alone, which PET-MAD quenched and r²SCAN relaxed. They are from PBE0 with 1/ε∞ of exact exchange, in one snapshot of PET-MAD's zero-point and 300 K vibrations. The channel's edges are HSE06's at r²SCAN's lattice, with the valence edge raised as spin–orbit coupling raises r²SCAN's. The code is our DFT code, but for the channel's lattice and spin–orbit shift and the glass's ε∞, which are VASP's.", "check_against_measurements": {"summary": "This method failed its check, against internal photoemission from one group on 12 channels and photoemission from seven groups on silicon. Between channels, a change in the insulator's conduction edge over the channel's valence edge was 0.68 eV off (root mean square), where 0.5 was allowed and predicting no change gives 0.70. A change of insulator was 0.69 eV off for electrons, against 0.64, and 0.87 for holes, against 0.92. Without silica, both were about twice as far off as predicting no change. Against internal photoemission, the conduction edges of insulators other than silica lay 0.5 eV too low on silicon, on average, and 0.5 eV too high on germanium. Barriers for holes were 0.7 eV too high on average, and Al₂O₃'s and HfO₂'s on silicon 0.9 to 2.3 eV too high. Nine of the alloy channels weren't compared, SiGe among them. The channel's gap, which the barrier for electrons subtracts, is unchecked, as are the density, the permittivity and the bonds.", "properties": {}}, "caveats": ["The potential feels no long-range field, and it sets where the ions near the interface end up, and so the interface's dipole. Melting eight pairs again in r²SCAN moved their mean barriers by up to 0.7 eV, and the standard errors leave that out.", "A stack has a gap if r²SCAN gives it over 0.3 eV at its one k-point. The others are averaged in, and the mean is unsound if they are the majority.", "By our own rule, a cell is partly crystallised if its cations' strongest Bragg peak is over half a perfect crystal's. Glassy ones have 0.15 to 0.4 of it, and some lie between.", "The hybrid's gaps of these glasses can miss those of real films by about 2 eV either way. Silica's is 9.9 eV against a measured 8.9 (Afanas'ev and Stesmans, 2000)."], "why_null": "On silicon, melts by this potential put the conduction edges of Al₂O₃, AlN and ZrO₂ 0.9 to 1.7 eV below those from internal photoemission, so such melts' barriers are left null where the cations are mostly Al or mostly Zr.", "against_photoemission": "This very pair wasn't compared. In the check's Al₂O₃ on Si, the insulator's conduction edge over the channel's valence edge is 1.37 eV below the median of 4 series of measurements (whose values span 0.6 eV), and the barrier for holes is 1.87 eV above the median of 6 series of measurements (whose values span 1.0 eV). This design may miss by another amount.", "this_stack": {"electron_barrier_ev": null, "hole_barrier_ev": null, "r2scan_gap_at_one_k_point_ev": 0.473}, "mean_of_all_stacks": {"electron_barrier_ev": null, "hole_barrier_ev": null, "percent_with_a_gap": 60.0}, "partly_crystallised": false, "strongest_bragg_peak_of_the_cations": 0.258, "mean_atom_of_the_channel_faces": {"bonds_to_insulator_anions": 1.938, "bonds_to_insulator_cations": 0.0, "bonds_along_the_face": 0.0, "share_with_under_four_bonds": 0.062}, "largest_force_left_ev_angstrom": 0.22, "quench_ps": 13.8, "structure_from_learned_potential": {"lattice_angstrom": [[10.88, 0.0, 0.0], [0.0, 10.88, 0.0], [0.0, 0.0, 33.057]], "sites_fractional": [["Si", 0.0292, 0.0151, 0.4111], ["Si", 0.2207, 0.22, 0.3962], ["Si", 0.9767, 0.4732, 0.4118], ["Si", 0.278, 0.7598, 0.4129], ["Si", 0.4827, 0.9716, 0.4127], ["Si", 0.7722, 0.2617, 0.4088], ["Si", 0.5437, 0.5224, 0.4163], ["Si", 0.7331, 0.7488, 0.4097], ["Si", 0.1202, 0.3816, 0.3675], ["Si", 0.3862, 0.1196, 0.37], ["Si", 0.1327, 0.8675, 0.3719], ["Si", 0.3859, 0.6176, 0.3733], ["Si", 0.6311, 0.3764, 0.3709], ["Si", 0.8808, 0.1182, 0.3702], ["Si", 0.6215, 0.8774, 0.3674], ["Si", 0.878, 0.6286, 0.3726], ["Si", 0.9989, 0.2469, 0.328], ["Si", 0.25, 0.9983, 0.3293], ["Si", 0.0018, 0.7503, 0.3303], ["Si", 0.2556, 0.5034, 0.33], ["Si", 0.5031, 0.2541, 0.3299], ["Si", 0.7512, 0.0008, 0.3288], ["Si", 0.498, 0.7467, 0.3287], ["Si", 0.7531, 0.504, 0.3296], ["Si", 0.125, 0.125, 0.288], ["Si", 0.375, 0.375, 0.288], ["Si", 0.125, 0.625, 0.288], ["Si", 0.375, 0.875, 0.288], ["Si", 0.625, 0.125, 0.288], ["Si", 0.875, 0.375, 0.288], ["Si", 0.625, 0.625, 0.288], ["Si", 0.875, 0.875, 0.288], ["Si", 0.0, 0.0, 0.2468], ["Si", 0.25, 0.25, 0.2468], ["Si", 0.0, 0.5, 0.2468], ["Si", 0.25, 0.75, 0.2468], ["Si", 0.5, 0.0, 0.2468], ["Si", 0.75, 0.25, 0.2468], ["Si", 0.5, 0.5, 0.2468], ["Si", 0.75, 0.75, 0.2468], ["Si", 0.125, 0.375, 0.2057], ["Si", 0.375, 0.125, 0.2057], ["Si", 0.125, 0.875, 0.2057], ["Si", 0.375, 0.625, 0.2057], ["Si", 0.625, 0.375, 0.2057], ["Si", 0.875, 0.125, 0.2057], ["Si", 0.625, 0.875, 0.2057], ["Si", 0.875, 0.625, 0.2057], ["Si", 0.0, 0.25, 0.1646], ["Si", 0.25, 0.0, 0.1646], ["Si", 0.0, 0.75, 0.1646], ["Si", 0.25, 0.5, 0.1646], ["Si", 0.5, 0.25, 0.1646], ["Si", 0.75, 0.0, 0.1646], ["Si", 0.5, 0.75, 0.1646], ["Si", 0.75, 0.5, 0.1646], ["Si", 0.125, 0.125, 0.1234], ["Si", 0.375, 0.375, 0.1234], ["Si", 0.125, 0.625, 0.1234], ["Si", 0.375, 0.875, 0.1234], ["Si", 0.625, 0.125, 0.1234], ["Si", 0.875, 0.375, 0.1234], ["Si", 0.625, 0.625, 0.1234], ["Si", 0.875, 0.875, 0.1234], ["Si", 0.9997, 0.0064, 0.0829], ["Si", 0.2503, 0.2478, 0.0812], ["Si", 0.0004, 0.5021, 0.0808], ["Si", 0.2464, 0.7515, 0.0828], ["Si", 0.5027, 0.0041, 0.0806], ["Si", 0.743, 0.2548, 0.0818], ["Si", 0.4988, 0.5047, 0.0802], ["Si", 0.7486, 0.751, 0.0798], ["Si", 0.129, 0.3768, 0.0401], ["Si", 0.3811, 0.132, 0.0384], ["Si", 0.1318, 0.8875, 0.043], ["Si", 0.3663, 0.63, 0.0398], ["Si", 0.6245, 0.3803, 0.0371], ["Si", 0.8725, 0.1324, 0.0425], ["Si", 0.6249, 0.8802, 0.0373], ["Si", 0.8843, 0.634, 0.0378], ["Si", 0.9823, 0.2734, 0.0009], ["Si", 0.2742, 0.9864, 0.9987], ["Si", 0.9965, 0.7885, 0.9995], ["Si", 0.2593, 0.4883, 0.9962], ["Si", 0.4721, 0.2839, 0.9943], ["Si", 0.7794, 0.9867, 0.9988], ["Si", 0.4716, 0.7738, 0.9993], ["Si", 0.777, 0.4868, 0.9987], ["Al", 0.5019, 0.279, 0.5495], ["Al", 0.8551, 0.4336, 0.6409], ["O", 0.5613, 0.4253, 0.5511], ["Al", 0.9346, 0.8107, 0.8118], ["O", 0.8381, 0.4268, 0.7529], ["O", 0.3164, 0.7978, 0.5264], ["O", 0.2468, 0.2076, 0.7255], ["O", 0.5761, 0.1518, 0.6755], ["Al", 0.2093, 0.1905, 0.5498], ["Al", 0.1378, 0.3375, 0.6097], ["Al", 0.1037, 0.6396, 0.9275], ["O", 0.9881, 0.2871, 0.8116], ["O", 0.2287, 0.1833, 0.8145], ["O", 0.0159, 0.3782, 0.8858], ["O", 0.7977, 0.2741, 0.9122], ["O", 0.1763, 0.8999, 0.5923], ["O", 0.9408, 0.7109, 0.4885], ["O", 0.535, 0.0213, 0.4544], ["Al", 0.2332, 0.9018, 0.7087], ["Al", 0.9998, 0.5635, 0.5007], ["Ta", 0.1993, 0.6415, 0.8262], ["O", 0.8724, 0.5539, 0.6788], ["Ta", 0.516, 0.067, 0.6228], ["Al", 0.4178, 0.851, 0.7916], ["O", 0.1569, 0.9915, 0.7478], ["O", 0.7189, 0.1974, 0.448], ["Ta", 0.631, 0.6014, 0.5919], ["Al", 0.8521, 0.7102, 0.8822], ["O", 0.498, 0.5405, 0.6289], ["Ta", 0.1328, 0.3116, 0.8463], ["Al", 0.0517, 0.0765, 0.638], ["Al", 0.4866, 0.8462, 0.6976], ["O", 0.5512, 0.7046, 0.6972], ["Al", 0.5071, 0.5643, 0.6835], ["Al", 0.1311, 0.1134, 0.9213], ["O", 0.6037, 0.5387, 0.8057], ["O", 0.3621, 0.0875, 0.6556], ["O", 0.8742, 0.3666, 0.4195], ["Al", 0.13, 0.2786, 0.6984], ["O", 0.9206, 0.1442, 0.7474], ["O", 0.0902, 0.4223, 0.719], ["Ta", 0.875, 0.4288, 0.9133], ["Al", 0.2824, 0.9278, 0.5506], ["O", 0.1766, 0.66, 0.8809], ["O", 0.8601, 0.2156, 0.56], ["Al", 0.3862, 0.1976, 0.695], ["Al", 0.6689, 0.6874, 0.7994], ["O", 0.5826, 0.9203, 0.6535], ["O", 0.1484, 0.9772, 0.6668], ["O", 0.3635, 0.543, 0.5173], ["O", 0.2025, 0.2334, 0.8921], ["O", 0.983, 0.7259, 0.6186], ["O", 0.3387, 0.8467, 0.6683], ["O", 0.785, 0.4848, 0.8691], ["Al", 0.0196, 0.8534, 0.5906], ["O", 0.2338, 0.6954, 0.4533], ["O", 0.0079, 0.2007, 0.9579], ["O", 0.0719, 0.7624, 0.9588], ["Al", 0.9505, 0.6972, 0.6679], ["O", 0.7635, 0.0079, 0.5084], ["O", 0.3967, 0.9743, 0.5911], ["O", 0.3717, 0.8651, 0.7387], ["O", 0.628, 0.9288, 0.728], ["O", 0.8911, 0.8788, 0.7596], ["O", 0.7202, 0.2995, 0.8193], ["Ta", 0.1864, 0.5632, 0.716], ["Al", 0.9993, 0.0058, 0.7639], ["O", 0.9346, 0.973, 0.6184], ["Ta", 0.8905, 0.8723, 0.4912], ["O", 0.6355, 0.6403, 0.4204], ["O", 0.949, 0.6004, 0.9115], ["O", 0.7061, 0.2146, 0.7332], ["O", 0.7325, 0.5208, 0.9521], ["O", 0.9896, 0.9648, 0.4556], ["Al", 0.8685, 0.143, 0.931], ["O", 0.1815, 0.9985, 0.8792], ["O", 0.7679, 0.8312, 0.4486], ["O", 0.2179, 0.3336, 0.6574], ["O", 0.727, 0.744, 0.9097], ["O", 0.0902, 0.6991, 0.6989], ["O", 0.6038, 0.6459, 0.5383], ["Al", 0.8507, 0.1773, 0.6963], ["O", 0.5171, 0.235, 0.9509], ["O", 0.3391, 0.2912, 0.539], ["O", 0.1148, 0.3292, 0.5498], ["O", 0.8838, 0.8826, 0.9892], ["O", 0.3726, 0.8794, 0.9844], ["O", 0.6994, 0.752, 0.6102], ["Al", 0.3021, 0.064, 0.8513], ["O", 0.3674, 0.3888, 0.984], ["O", 0.4242, 0.0819, 0.8826], ["O", 0.2315, 0.0563, 0.5261], ["O", 0.3268, 0.7468, 0.8188], ["Al", 0.2642, 0.6682, 0.5045], ["O", 0.7848, 0.3079, 0.6673], ["O", 0.1841, 0.5331, 0.9571], ["O", 0.2644, 0.4458, 0.5971], ["O", 0.529, 0.4774, 0.462], ["Ta", 0.6187, 0.4433, 0.8517], ["O", 0.8931, 0.3914, 0.9806], ["Ta", 0.761, 0.9139, 0.6377], ["O", 0.9985, 0.9765, 0.8154], ["O", 0.1427, 0.167, 0.6023], ["O", 0.0612, 0.7114, 0.8027], ["Al", 0.627, 0.3111, 0.6871], ["O", 0.6321, 0.4712, 0.7022], ["O", 0.2063, 0.456, 0.8311], ["Al", 0.5226, 0.5265, 0.5124], ["Al", 0.2516, 0.4474, 0.5426], ["Al", 0.7614, 0.8303, 0.731], ["Al", 0.2777, 0.9498, 0.6324], ["O", 0.4551, 0.3395, 0.6759], ["Al", 0.649, 0.0954, 0.4802], ["Al", 0.9422, 0.3502, 0.5571], ["O", 0.1294, 0.1276, 0.4201], ["O", 0.7445, 0.6766, 0.7492], ["Al", 0.7691, 0.5398, 0.7221], ["O", 0.5605, 0.549, 0.8907], ["O", 0.8285, 0.8033, 0.6815], ["Al", 0.3542, 0.4307, 0.642], ["O", 0.6061, 0.1716, 0.5261], ["O", 0.3349, 0.5439, 0.6844], ["O", 0.958, 0.884, 0.543], ["O", 0.5077, 0.3179, 0.8642], ["O", 0.8061, 0.7159, 0.8274], ["O", 0.5677, 0.8058, 0.7967], ["Al", 0.2878, 0.1023, 0.7688], ["O", 0.7601, 0.0594, 0.9567], ["O", 0.2447, 0.5876, 0.7652], ["Al", 0.6002, 0.0864, 0.7261], ["O", 0.1454, 0.5719, 0.5254], ["O", 0.0417, 0.5076, 0.4526], ["O", 0.6865, 0.0297, 0.5954], ["O", 0.9037, 0.4686, 0.5267], ["O", 0.7552, 0.4942, 0.6048], ["O", 0.5109, 0.219, 0.5988], ["O", 0.961, 0.8213, 0.8687], ["O", 0.793, 0.0402, 0.6759], ["O", 0.9763, 0.0754, 0.899], ["Ta", 0.8399, 0.2842, 0.7819], ["Al", 0.7463, 0.1123, 0.5518], ["Al", 0.6293, 0.6384, 0.929], ["O", 0.0081, 0.1914, 0.6751], ["Al", 0.0315, 0.9618, 0.8668], ["O", 0.3538, 0.996, 0.8053], ["O", 0.983, 0.3893, 0.6117], ["O", 0.211, 0.0545, 0.9615], ["Al", 0.4808, 0.2112, 0.9015], ["O", 0.5257, 0.6944, 0.963], ["O", 0.4468, 0.1244, 0.7402], ["O", 0.3752, 0.8721, 0.4216]]}, "structure_after_r2scan": {"lattice_angstrom": [[10.88, 0.0, 0.0], [0.0, 10.88, 0.0], [0.0, 0.0, 33.057]], "sites_fractional": [["Si", 0.0264, 0.0106, 0.4114], ["Si", 0.2138, 0.2119, 0.3956], ["Si", 0.9726, 0.4686, 0.4124], ["Si", 0.275, 0.7551, 0.4138], ["Si", 0.4763, 0.967, 0.4129], ["Si", 0.7697, 0.2586, 0.41], ["Si", 0.5386, 0.5175, 0.416], ["Si", 0.7277, 0.7401, 0.4101], ["Si", 0.118, 0.3791, 0.3683], ["Si", 0.3835, 0.1165, 0.3703], ["Si", 0.1306, 0.8636, 0.3728], ["Si", 0.3833, 0.6152, 0.374], ["Si", 0.6291, 0.3725, 0.3718], ["Si", 0.8776, 0.1154, 0.3713], ["Si", 0.619, 0.8737, 0.3688], ["Si", 0.8758, 0.6247, 0.3734], ["Si", 0.9966, 0.2434, 0.3284], ["Si", 0.2465, 0.9956, 0.3295], ["Si", 0.9993, 0.7478, 0.3304], ["Si", 0.2539, 0.5013, 0.33], ["Si", 0.5014, 0.252, 0.3298], ["Si", 0.7484, 0.9982, 0.3293], ["Si", 0.4964, 0.7446, 0.329], ["Si", 0.7508, 0.5013, 0.3299], ["Si", 0.125, 0.125, 0.288], ["Si", 0.375, 0.375, 0.288], ["Si", 0.125, 0.625, 0.288], ["Si", 0.375, 0.875, 0.288], ["Si", 0.625, 0.125, 0.288], ["Si", 0.875, 0.375, 0.288], ["Si", 0.625, 0.625, 0.288], ["Si", 0.875, 0.875, 0.288], ["Si", 0.0, 0.0, 0.2468], ["Si", 0.25, 0.25, 0.2468], ["Si", 0.0, 0.5, 0.2468], ["Si", 0.25, 0.75, 0.2468], ["Si", 0.5, 0.0, 0.2468], ["Si", 0.75, 0.25, 0.2468], ["Si", 0.5, 0.5, 0.2468], ["Si", 0.75, 0.75, 0.2468], ["Si", 0.125, 0.375, 0.2057], ["Si", 0.375, 0.125, 0.2057], ["Si", 0.125, 0.875, 0.2057], ["Si", 0.375, 0.625, 0.2057], ["Si", 0.625, 0.375, 0.2057], ["Si", 0.875, 0.125, 0.2057], ["Si", 0.625, 0.875, 0.2057], ["Si", 0.875, 0.625, 0.2057], ["Si", 0.0, 0.25, 0.1646], ["Si", 0.25, 0.0, 0.1646], ["Si", 0.0, 0.75, 0.1646], ["Si", 0.25, 0.5, 0.1646], ["Si", 0.5, 0.25, 0.1646], ["Si", 0.75, 0.0, 0.1646], ["Si", 0.5, 0.75, 0.1646], ["Si", 0.75, 0.5, 0.1646], ["Si", 0.125, 0.125, 0.1234], ["Si", 0.375, 0.375, 0.1234], ["Si", 0.125, 0.625, 0.1234], ["Si", 0.375, 0.875, 0.1234], ["Si", 0.625, 0.125, 0.1234], ["Si", 0.875, 0.375, 0.1234], ["Si", 0.625, 0.625, 0.1234], ["Si", 0.875, 0.875, 0.1234], ["Si", 0.0005, 0.0044, 0.0833], ["Si", 0.2496, 0.2468, 0.0819], ["Si", 0.9994, 0.5005, 0.0812], ["Si", 0.2462, 0.7503, 0.0833], ["Si", 0.5021, 0.0025, 0.0812], ["Si", 0.7431, 0.2533, 0.0825], ["Si", 0.4977, 0.5035, 0.0807], ["Si", 0.7483, 0.7497, 0.0805], ["Si", 0.1249, 0.3718, 0.0407], ["Si", 0.3766, 0.1273, 0.0394], ["Si", 0.1286, 0.8819, 0.0432], ["Si", 0.3623, 0.6253, 0.0407], ["Si", 0.6207, 0.375, 0.0381], ["Si", 0.8689, 0.127, 0.0436], ["Si", 0.6211, 0.8746, 0.0384], ["Si", 0.8805, 0.6295, 0.0383], ["Si", 0.9778, 0.2657, 0.0023], ["Si", 0.2703, 0.981, 0.0], ["Si", 0.9921, 0.7819, 0.0004], ["Si", 0.2555, 0.4828, 0.9978], ["Si", 0.4675, 0.2781, 0.9967], ["Si", 0.7748, 0.9801, 0.0012], ["Si", 0.4673, 0.768, 0.001], ["Si", 0.7724, 0.4803, 0.0006], ["Al", 0.4939, 0.2637, 0.5515], ["Al", 0.8333, 0.4118, 0.6413], ["O", 0.5467, 0.4131, 0.5523], ["Al", 0.9207, 0.7975, 0.814], ["O", 0.8198, 0.4115, 0.7548], ["O", 0.2993, 0.7784, 0.5308], ["O", 0.2345, 0.1848, 0.724], ["O", 0.5604, 0.1339, 0.678], ["Al", 0.2002, 0.1798, 0.5544], ["Al", 0.1213, 0.3326, 0.613], ["Al", 0.0961, 0.6285, 0.9284], ["O", 0.973, 0.2695, 0.8131], ["O", 0.2184, 0.1693, 0.8149], ["O", 0.0059, 0.3662, 0.8867], ["O", 0.7888, 0.2624, 0.9138], ["O", 0.163, 0.8847, 0.5953], ["O", 0.9384, 0.7052, 0.4925], ["O", 0.5281, 0.02, 0.4546], ["Al", 0.2283, 0.8929, 0.7111], ["Al", 0.9895, 0.5531, 0.5018], ["Ta", 0.1865, 0.6275, 0.8259], ["O", 0.8466, 0.532, 0.6791], ["Ta", 0.5096, 0.0446, 0.6234], ["Al", 0.4092, 0.8383, 0.7933], ["O", 0.1459, 0.9733, 0.7505], ["O", 0.7164, 0.1966, 0.4502], ["Ta", 0.6131, 0.5828, 0.5917], ["Al", 0.8428, 0.697, 0.8843], ["O", 0.4825, 0.5277, 0.6308], ["Ta", 0.1187, 0.2982, 0.8465], ["Al", 0.0454, 0.0671, 0.6414], ["Al", 0.4795, 0.8336, 0.6988], ["O", 0.5442, 0.6921, 0.7006], ["Al", 0.4937, 0.556, 0.6851], ["Al", 0.1206, 0.1022, 0.9227], ["O", 0.5897, 0.5236, 0.8078], ["O", 0.3535, 0.0661, 0.6565], ["O", 0.8695, 0.3642, 0.4224], ["Al", 0.1108, 0.2628, 0.7026], ["O", 0.9072, 0.125, 0.7488], ["O", 0.0715, 0.3928, 0.7305], ["Ta", 0.8657, 0.4165, 0.9153], ["Al", 0.2693, 0.9118, 0.553], ["O", 0.1653, 0.646, 0.8807], ["O", 0.8484, 0.2027, 0.5627], ["Al", 0.3769, 0.1758, 0.6956], ["Al", 0.6577, 0.6704, 0.8018], ["O", 0.576, 0.9022, 0.6547], ["O", 0.1405, 0.9644, 0.6696], ["O", 0.3516, 0.5274, 0.5186], ["O", 0.189, 0.2205, 0.8919], ["O", 0.9366, 0.7359, 0.6201], ["O", 0.3284, 0.8292, 0.6707], ["O", 0.7733, 0.4705, 0.8712], ["Al", 0.0041, 0.851, 0.5911], ["O", 0.2303, 0.6891, 0.4545], ["O", 0.0003, 0.1924, 0.9588], ["O", 0.0628, 0.7527, 0.959], ["Al", 0.9242, 0.674, 0.668], ["O", 0.7555, 0.9998, 0.5083], ["O", 0.3867, 0.9544, 0.593], ["O", 0.3662, 0.8592, 0.7403], ["O", 0.615, 0.9153, 0.7304], ["O", 0.8757, 0.8627, 0.7618], ["O", 0.7085, 0.2826, 0.8208], ["Ta", 0.1671, 0.5288, 0.7151], ["Al", 0.9864, 0.9886, 0.7655], ["O", 0.928, 0.9708, 0.6208], ["Ta", 0.8842, 0.8656, 0.4908], ["O", 0.6319, 0.6333, 0.4241], ["O", 0.9407, 0.5875, 0.9128], ["O", 0.6952, 0.1964, 0.7352], ["O", 0.7251, 0.5103, 0.9537], ["O", 0.9861, 0.9574, 0.4562], ["Al", 0.8596, 0.1317, 0.9329], ["O", 0.1704, 0.9859, 0.8802], ["O", 0.7636, 0.8208, 0.4501], ["O", 0.1838, 0.3517, 0.6639], ["O", 0.7179, 0.7315, 0.9115], ["O", 0.0661, 0.6539, 0.6942], ["O", 0.5891, 0.6326, 0.5386], ["Al", 0.8333, 0.1569, 0.6976], ["O", 0.5102, 0.225, 0.9533], ["O", 0.3297, 0.2777, 0.543], ["O", 0.1027, 0.3153, 0.5529], ["O", 0.8814, 0.8789, 0.9906], ["O", 0.37, 0.875, 0.9858], ["O", 0.6803, 0.7301, 0.6125], ["Al", 0.2908, 0.0531, 0.8528], ["O", 0.3647, 0.3842, 0.9858], ["O", 0.4117, 0.0703, 0.8847], ["O", 0.2177, 0.044, 0.5316], ["O", 0.3166, 0.7298, 0.8181], ["Al", 0.2524, 0.6529, 0.505], ["O", 0.7649, 0.2863, 0.6677], ["O", 0.18, 0.5258, 0.9582], ["O", 0.251, 0.4323, 0.5996], ["O", 0.5165, 0.4673, 0.4615], ["Ta", 0.6076, 0.429, 0.8541], ["O", 0.8876, 0.3838, 0.9822], ["Ta", 0.7617, 0.8908, 0.6381], ["O", 0.9845, 0.9627, 0.8171], ["O", 0.1395, 0.163, 0.6086], ["O", 0.0473, 0.6995, 0.8045], ["Al", 0.6066, 0.295, 0.6855], ["O", 0.6109, 0.4519, 0.7037], ["O", 0.1926, 0.4424, 0.8304], ["Al", 0.5107, 0.5126, 0.5119], ["Al", 0.2408, 0.4337, 0.5444], ["Al", 0.7446, 0.8129, 0.7337], ["Al", 0.268, 0.9319, 0.6346], ["O", 0.4344, 0.3176, 0.6742], ["Al", 0.6439, 0.0911, 0.4801], ["Al", 0.9295, 0.3373, 0.5578], ["O", 0.1262, 0.1232, 0.4223], ["O", 0.7316, 0.6581, 0.7517], ["Al", 0.7484, 0.5215, 0.7239], ["O", 0.5508, 0.5359, 0.8927], ["O", 0.8105, 0.7831, 0.6849], ["Al", 0.3395, 0.4236, 0.6444], ["O", 0.5984, 0.1595, 0.5276], ["O", 0.3277, 0.5297, 0.6876], ["O", 0.9421, 0.8851, 0.5448], ["O", 0.4984, 0.3033, 0.8673], ["O", 0.7946, 0.7002, 0.8297], ["O", 0.5587, 0.791, 0.7989], ["Al", 0.2783, 0.0874, 0.7704], ["O", 0.7503, 0.051, 0.959], ["O", 0.2196, 0.5795, 0.7627], ["Al", 0.5878, 0.0724, 0.7288], ["O", 0.1346, 0.557, 0.5275], ["O", 0.0353, 0.5036, 0.454], ["O", 0.6799, 0.0078, 0.5962], ["O", 0.8937, 0.4577, 0.5282], ["O", 0.7347, 0.4732, 0.6056], ["O", 0.5091, 0.1983, 0.6003], ["O", 0.949, 0.809, 0.8704], ["O", 0.7808, 0.0175, 0.6773], ["O", 0.9659, 0.0613, 0.9011], ["Ta", 0.8251, 0.2672, 0.7827], ["Al", 0.7379, 0.0964, 0.5526], ["Al", 0.6201, 0.6267, 0.9309], ["O", 0.9919, 0.1776, 0.6777], ["Al", 0.0204, 0.9489, 0.8684], ["O", 0.3446, 0.9821, 0.8075], ["O", 0.9654, 0.3783, 0.613], ["O", 0.2048, 0.0465, 0.9624], ["Al", 0.4723, 0.1964, 0.9045], ["O", 0.5182, 0.6851, 0.9648], ["O", 0.4353, 0.1136, 0.743], ["O", 0.3717, 0.8665, 0.4247]]}, "definitions": "The barrier for holes is the channel's valence edge less the insulator's, and that for electrons is the insulator's conduction edge less the channel's. By our own rule, the glass's valence edge passes over one filled level for every 20 anions, which in oxides usually puts it 0.2 to 0.7 eV under the highest, and with nitrogen can put it further. Its conduction edge passes over up to as many empty levels that are spread over fewer than ten atoms.", "run_times": ["r²SCAN and HSE06 on the channel's crystal in our DFT code (8 atoms): 26 s on 16 vCPUs (Intel Xeon).", "melt, quench and vibrations of the glass with PET-MAD, 6 runs (119 atoms): 1,177 to 2,408 s each on 4 vCPUs (AMD EPYC, Intel Xeon).", "r²SCAN relaxation of the glass in our DFT code, 6 runs (119 atoms): 113 to 443 s each on 16 vCPUs (AMD EPYC, Intel Xeon).", "levels of the glass in our DFT code, once with HSE06 and twice with dielectric-dependent PBE0, 6 runs (119 atoms): 193 to 352 s each on 16 vCPUs (AMD EPYC, Intel Xeon).", "melt and quench of the insulator on the channel with PET-MAD, 10 runs (239 atoms): 694 to 1,886 s each on 16 vCPUs (AMD EPYC, Intel Xeon).", "r²SCAN relaxation of the stack in our DFT code, 10 runs (239 atoms): 108 to 415 s each on 16 vCPUs (AMD EPYC, Intel Xeon)."]}